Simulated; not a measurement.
{"series": "F going under RuAl(100)", "what_changes": "the coverage", "about": "These values are gathered from the members' own records, and the series may have further members that aren't given here. A pair of members is compared in the methods that have both. The methods disagree on it if two put it in opposite orders, each by more than any stated margin, and it's otherwise too close to tell if one is within that margin. Signs are counted likewise. A percentage is null where the mean size is within the margin. Agreement between methods doesn't show that they're right.", "quantities": [{"quantity": "the shallow state's energy over that on the face, in eV", "methods_and_checks": ["Plane-wave PAW DFT in VASP 6.6.1, with its usual datasets at 450 eV. rev-vdW-DF2 made the structures, from the proposals of the learned potential PET-MAD. RPBE, BEEF-vdW and r²SCAN+rVV10 are single points on those, with all lengths scaled to each one's own lattice. The face is an ideal one, in a small cell with no other defect, and energies are electronic unless they say otherwise. The shallow zone is the first 2 to 3 Å under the face, and the deep one the next as many. The values are for one atom going under, while any others stay on the face. Our check against measurements, mostly quoted ones, had only lone atoms in pure metals, with no halogen and only two on a lattice site. It added the interstitials' zero-point energies. For the deepest H's energy against the enthalpy of solution in the bulk, in 14 cases (H), rev-vdW-DF2 was off by a mean 0.11 eV (24% of their mean size), and by 21% in the changes between them, which met our mark. The first figure is 42% in RPBE, 52% in BEEF-vdW and 23% in r²SCAN+rVV10. For the face's state against the deepest, beside the enthalpy of segregation, in 15 cases (C, S, Si and H), rev-vdW-DF2 was off by a mean 0.29 eV (23% of their mean size), and by 56% in the changes between them, which missed our mark. The first figure is 25% in RPBE, 25% in BEEF-vdW and 30% in r²SCAN+rVV10. Those on a lattice site were off by 0.70 eV (50%) and 0.75 eV (79%), against measurements that we had marked beforehand as weak. For the barriers against measured ones, most of which are of diffusion in the bulk and were set beside the inner hop's, in 15 cases (C, H, N and O), rev-vdW-DF2 was off by a mean 0.24 eV (18% of their mean size), and by 34% in the changes between them, which missed our mark. The first figure is 17% in RPBE, 19% in BEEF-vdW and 19% in r²SCAN+rVV10."], "members": [{"member": "5.6 on each nm²", "note": "The shallow and deep states lie at nearly one depth, on either side of the zones' boundary. The state on the face has an imaginary mode, of 111i cm⁻¹, so a lower structure may lie near. The shallow state isn't the lowest that was found. A structure with a further guest on another site lies 0.08 eV lower, in rev-vdW-DF2 on the structures' mesh, and such structures weren't sought for themselves. The top before the deep state is mainly a motion of other atoms than the one that goes in, so its prefactors are rough.", "rev-vdW-DF2": 4.97, "RPBE": 5.23, "BEEF-vdW": 5.13, "r²SCAN+rVV10": 5.11}, {"member": "9.8 on each nm²", "note": "The top before the shallow state is mainly a motion of other atoms than the one that goes in, so its prefactors are rough.", "rev-vdW-DF2": 2.48, "RPBE": 2.65, "BEEF-vdW": 2.46, "r²SCAN+rVV10": 2.5}], "agreement": {"margin": 0.05, "all methods": {"on_each_member's_sign": {"agree": 2, "disagree": 0}, "on_each_pair's_order": {"agree": 1, "disagree": 0}}, "RPBE against rev-vdW-DF2": {"on_each_member's_sign": {"agree": 2, "disagree": 0}, "on_each_pair's_order": {"agree": 1, "disagree": 0}, "mean_difference": 0.215, "mean_absolute_difference_as_percent_of_the_mean_size": 5.8, "mean_absolute_difference_in_changes_between_members_as_percent_of_their_mean_size": 3.6}, "BEEF-vdW against rev-vdW-DF2": {"on_each_member's_sign": {"agree": 2, "disagree": 0}, "on_each_pair's_order": {"agree": 1, "disagree": 0}, "mean_difference": 0.07, "mean_absolute_difference_as_percent_of_the_mean_size": 2.4, "mean_absolute_difference_in_changes_between_members_as_percent_of_their_mean_size": 7.2}, "r²SCAN+rVV10 against rev-vdW-DF2": {"on_each_member's_sign": {"agree": 2, "disagree": 0}, "on_each_pair's_order": {"agree": 1, "disagree": 0}, "mean_difference": 0.08, "mean_absolute_difference_as_percent_of_the_mean_size": 2.1, "mean_absolute_difference_in_changes_between_members_as_percent_of_their_mean_size": 4.8}}}, {"quantity": "the deep state's energy over that on the face, in eV", "methods_and_checks": ["Plane-wave PAW DFT in VASP 6.6.1, with its usual datasets at 450 eV. rev-vdW-DF2 made the structures, from the proposals of the learned potential PET-MAD. RPBE, BEEF-vdW and r²SCAN+rVV10 are single points on those, with all lengths scaled to each one's own lattice. The face is an ideal one, in a small cell with no other defect, and energies are electronic unless they say otherwise. The shallow zone is the first 2 to 3 Å under the face, and the deep one the next as many. The values are for one atom going under, while any others stay on the face. Our check against measurements, mostly quoted ones, had only lone atoms in pure metals, with no halogen and only two on a lattice site. It added the interstitials' zero-point energies. For the deepest H's energy against the enthalpy of solution in the bulk, in 14 cases (H), rev-vdW-DF2 was off by a mean 0.11 eV (24% of their mean size), and by 21% in the changes between them, which met our mark. The first figure is 42% in RPBE, 52% in BEEF-vdW and 23% in r²SCAN+rVV10. For the face's state against the deepest, beside the enthalpy of segregation, in 15 cases (C, S, Si and H), rev-vdW-DF2 was off by a mean 0.29 eV (23% of their mean size), and by 56% in the changes between them, which missed our mark. The first figure is 25% in RPBE, 25% in BEEF-vdW and 30% in r²SCAN+rVV10. Those on a lattice site were off by 0.70 eV (50%) and 0.75 eV (79%), against measurements that we had marked beforehand as weak. For the barriers against measured ones, most of which are of diffusion in the bulk and were set beside the inner hop's, in 15 cases (C, H, N and O), rev-vdW-DF2 was off by a mean 0.24 eV (18% of their mean size), and by 34% in the changes between them, which missed our mark. The first figure is 17% in RPBE, 19% in BEEF-vdW and 19% in r²SCAN+rVV10."], "members": [{"member": "5.6 on each nm²", "note": "The shallow and deep states lie at nearly one depth, on either side of the zones' boundary. The state on the face has an imaginary mode, of 111i cm⁻¹, so a lower structure may lie near. The shallow state isn't the lowest that was found. A structure with a further guest on another site lies 0.08 eV lower, in rev-vdW-DF2 on the structures' mesh, and such structures weren't sought for themselves. The top before the deep state is mainly a motion of other atoms than the one that goes in, so its prefactors are rough.", "rev-vdW-DF2": 4.96, "RPBE": 5.2, "BEEF-vdW": 5.09, "r²SCAN+rVV10": 5.02}, {"member": "9.8 on each nm²", "note": "The top before the shallow state is mainly a motion of other atoms than the one that goes in, so its prefactors are rough.", "rev-vdW-DF2": 4.98, "RPBE": 5.11, "BEEF-vdW": 5.09, "r²SCAN+rVV10": 5.12}], "agreement": {"margin": 0.05, "all methods": {"on_each_member's_sign": {"agree": 2, "disagree": 0}, "on_each_pair's_order": {"agree": 0, "disagree": 1}}, "RPBE against rev-vdW-DF2": {"on_each_member's_sign": {"agree": 2, "disagree": 0}, "on_each_pair's_order": {"agree": 0, "disagree": 0, "too_close_to_tell": 1}, "mean_difference": 0.185, "mean_absolute_difference_as_percent_of_the_mean_size": 3.7, "mean_absolute_difference_in_changes_between_members_as_percent_of_their_mean_size": null}, "BEEF-vdW against rev-vdW-DF2": {"on_each_member's_sign": {"agree": 2, "disagree": 0}, "on_each_pair's_order": {"agree": 0, "disagree": 0, "too_close_to_tell": 1}, "mean_difference": 0.12, "mean_absolute_difference_as_percent_of_the_mean_size": 2.4, "mean_absolute_difference_in_changes_between_members_as_percent_of_their_mean_size": null}, "r²SCAN+rVV10 against rev-vdW-DF2": {"on_each_member's_sign": {"agree": 2, "disagree": 0}, "on_each_pair's_order": {"agree": 0, "disagree": 0, "too_close_to_tell": 1}, "mean_difference": 0.1, "mean_absolute_difference_as_percent_of_the_mean_size": 2.0, "mean_absolute_difference_in_changes_between_members_as_percent_of_their_mean_size": null}}}]}